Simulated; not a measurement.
{"formula": "FeNi3", "space_group": "Pm-3m", "property": "the elastic constants, and the bulk, shear and Young's moduli", "method": {"name": "small strains, starting from the crystal as relaxed in revPBE", "program": "our DFT code", "run_in": "revPBE", "as_run": ["Our DFT code strained the relaxed crystal, in revPBE."], "in_general": "The cell is strained slightly along each independent direction, its atoms are relaxed, and the elastic constants are read from the stresses, in the ground state's own method and magnetic order. The moduli are Hill's means for a dense polycrystal at 0 K. They say how a perfect crystal gives at first, and nothing of when it yields or breaks. Our DFT code, VASP or ABINIT gives the forces and stresses, and our own scripts fit the constants to them. Outside our DFT code they also relax the atoms, and they correct VASP's stress for its cutoff."}, "notes": ["Our DFT code strained the relaxed crystal, in revPBE."], "structure": {"cell": {"a": 3.569}, "sites": [["Fe", "1a", 0, 0, 0], ["Ni", "3c", 0, 0.5, 0.5]], "relaxed_in": "revPBE", "starting_structure": "a measured one from the Crystallography Open Database"}, "values": {"bulk_modulus_in_GPa": 182, "shear_modulus_in_GPa": 92, "Young's_modulus_in_GPa": 236}, "notes_on_the_results": {"notes": ["Elastic constants in GPa (atoms relaxed under strains of about 2%): C₁₁ = 260, C₁₂ = 143, C₄₄ = 125.", "A polycrystal, by Hill's mean: bulk modulus 182 GPa, shear modulus 91.8 GPa, Young's modulus 236 GPa, Poisson's ratio 0.28."]}, "run_times": {"this_calculation": ["Our DFT code, revPBE relaxation in a fixed cell for the elastic constants, 3 runs (4 atoms, 21×21×21 k-mesh, spin-polarised, 1 step): 7 to 68 s each on 16 vCPUs, summing to 2.1 min."]}}